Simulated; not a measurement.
{"formula": "Sr2Al3Ge", "space_group": "R-3m", "property": "plasma frequency and Fermi velocity", "method": {"name": "r²SCAN", "program": "The DFT code and BoltzTraP2 26.3.1", "known_error": "In our tests on 28 metals, its plasma frequencies missed the measured ones by 13% in the median and were mostly too high, most of all in the magnets Fe and FeSn, at 1.7 and 2.6 times the measured."}, "notes": ["BoltzTraP2 interpolated the bands from 189 irreducible k-points. The sums over the Fermi surface are at 300 K, without spin–orbit coupling. The plasma frequency is Drude's, unscreened. All electrons are taken to have one mean free path λ, which isn't calculated. Correlations that make electrons heavier are left out."], "values": {"plasma_frequency_eV": 4.45, "rms_fermi_velocity_1e5_m_per_s": 6.47, "resistivity_times_mean_free_path_1e-16_ohm_m2": 17.6, "lowest_plasma_frequency_eV": 4.07, "highest_plasma_frequency_eV": 4.63, "resistivity_times_mean_free_path_along_best_axis_1e-16_ohm_m2": 16.5, "resistivity_times_mean_free_path_along_worst_axis_1e-16_ohm_m2": 20.5}, "structure": {"cell": {"a": 5.677, "c": 14.774}, "sites": [["Sr", "6c", 0, 0, 0.3745], ["Al", "9d", 0.5, 0, 0.5], ["Ge", "3a", 0, 0, 0]], "relaxed_in": "r²SCAN", "starting_structure": "a calculated one from the Alexandria database"}, "ground_state": {"method": "r²SCAN", "program": "dft", "energy_above_hull_meV_per_atom": 109, "magnetic_order": "none"}, "notes_on_the_results": {"notes": ["The plasma frequency is 4.63 eV in the ab plane and 4.07 along c, with a root mean square of 4.45. On their own k-mesh, these sums have 0.41 states per eV and atom at the Fermi level.", "The resistivity times λ is 16.5 × 10⁻¹⁶ Ω m² in the ab plane and 20.5 along c, with a harmonic mean of 17.6.", "The remaining notes are on the crystal's structure and ground state.", "Another structure of this formula, one from Alexandria in space group Pmm2, lies 80 meV per atom below the crystal."]}, "run_times": {"this_property": ["r²SCAN single point with band energies, 2 runs (6 atoms, 7×7×7 k-mesh): 11 s (bands at 65 k-points) and 12 s (bands at 189 k-points) on 4 vCPUs (Intel Xeon).", "r²SCAN single point with band energies (6 atoms, 7×7×7 k-mesh, bands at 320 k-points): 6 s on 16 vCPUs (Intel Xeon).", "BoltzTraP2, band interpolation and Boltzmann transport, 2 runs (6 atoms, 4 bands): 9 s (189 irreducible k-points) and 10 s (65 irreducible k-points) on 4 vCPUs (AMD EPYC).", "Together these used 4.4 vCPU-minutes."]}}